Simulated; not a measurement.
{"formula": "Ti6Ni5Ga", "space_group": "P-1", "property": "plasma frequency and Fermi velocity", "method": {"name": "r²SCAN", "program": "The DFT code and BoltzTraP2 26.3.1", "known_error": "In our tests on 28 metals, its plasma frequencies missed the measured ones by 13% in the median and were mostly too high, most of all in the magnets Fe and FeSn, at 1.7 and 2.6 times the measured."}, "notes": ["BoltzTraP2 interpolated the bands from 5302 irreducible k-points. The sums over the Fermi surface are at 300 K, without spin–orbit coupling. The plasma frequency is Drude's, unscreened. All electrons are taken to have one mean free path λ, which isn't calculated. Correlations that make electrons heavier are left out.", "These are the figures of the magnetic order that is given, and can change much with that order.", "The remaining notes are on the crystal's structure and ground state.", "r²SCAN can give a metal moments that are too large, or that the real one lacks, and can choose the wrong order."], "caution": "The crystal's structure or ground state is in some doubt; see the notes after the results.", "structure": {"cell": {"a": 4.297, "b": 6.296, "c": 7.16, "alpha": 115.55, "beta": 106.47, "gamma": 91.08}, "sites": [["Ti", "2i", 0.1341, 0.3987, 0.335], ["Ti", "2i", 0.1781, 0.928, 0.367], ["Ti", "2i", 0.4721, 0.2164, 0.9563], ["Ni", "1a", 0, 0, 0], ["Ni", "2i", 0.3994, 0.7992, 0.6771], ["Ni", "2i", 0.4011, 0.3926, 0.6931], ["Ga", "1c", 0, 0.5, 0]], "relaxed_in": "r²SCAN", "starting_structure": "a calculated one from the Alexandria database"}, "values": {"plasma_frequency_eV": 2.26, "rms_fermi_velocity_1e5_m_per_s": 1.87, "resistivity_times_mean_free_path_1e-16_ohm_m2": 20.4, "lowest_plasma_frequency_eV": 1.72, "highest_plasma_frequency_eV": 2.83, "resistivity_times_mean_free_path_along_best_axis_1e-16_ohm_m2": 14.6, "resistivity_times_mean_free_path_along_worst_axis_1e-16_ohm_m2": 29.7, "spin_polarisation_of_current_percent": -10}, "ground_state": {"method": "r²SCAN", "program": "dft", "energy_above_hull_meV_per_atom": 40, "magnetic_order": "ferromagnetic", "kind_of_order_is_decided_in_this_method": false}, "notes_on_the_results": {"notes": ["The plasma frequency is 2.83 eV at 18° from [10−1], 2.08 at 22° from the normal to the bc plane and 1.72 at 8° from b, with a root mean square of 2.26.", "The resistivity times λ is 14.6 × 10⁻¹⁶ Ω m² at 17° from [10−1], 22.1 at 23° from the normal to the bc plane and 29.7 at 9° from b, with a harmonic mean of 20.4.", "The mean plasma frequency is 1.52 eV for the majority spin and 1.67 eV for the minority spin, which add in squares. In these sums the two spins have 0.47 and 0.30 states per eV and atom, with root-mean-square velocities of 1.61 and 2.23 × 10⁵ m/s. With one relaxation time, the current's spin polarisation is 10%, in favour of the minority spin.", "The remaining notes are on the crystal's structure and ground state.", "The magnetic order is undecided, since the lowest states are too close to rank with confidence."]}, "run_times": {"this_property": ["r²SCAN single point with band energies, 21 runs (12 atoms, 672 k-points, spin-polarised): from 74 s to 1.8 min (both of those: bands at 482 k-points) on 16 vCPUs (AMD EPYC), summing to 31 min.", "BoltzTraP2, band interpolation and Boltzmann transport, 3 runs (12 atoms, 17 bands): from 7 s (254 irreducible k-points) to 16 s (1,860 irreducible k-points) on 4 vCPUs (AMD EPYC), summing to 32 s.", "BoltzTraP2, band interpolation and Boltzmann transport (12 atoms, 17 bands, 5,302 irreducible k-points): 72 s on 32 vCPUs (AMD EPYC).", "Together these used 9.0 vCPU-hours."]}}